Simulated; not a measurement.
{"material": "amorphous Pb₄₆Ga₄₀Te₁₄ oxide", "nominal_atomic_percent": {"Ga": 17.09, "O": 57.26, "Pb": 19.66, "Te": 5.98}, "how_its_cells_were_made": "The learned potential PET-MAD-S 1.6 cooled 6 melts of about 100 atoms (starting temperature 3400 to 3800 K) at 75 to 84 K/ps, with its pressure corrected to DFT's, to 45% of their starting temperature, and then to 300 K in a few ps. VASP, in r²SCAN+rVV10 without spin, then relaxed each glass's atoms and volume at 0 K. Springs kept the hot anions from pairing. So fast a quench leaves more disorder than a real glass has, and the composition may really crystallise or unmix.", "cell": "Number 1 of 6. One cell's values scatter about the glass's.", "atoms_in_the_cell": {"Ga": 18, "O": 59, "Pb": 20, "Te": 6}, "structure": {"method": "A learned potential's quench, last relaxed in r²SCAN+rVV10 by our DFT code.", "cubic_cell_side_angstrom": 12.11, "positions_angstrom": {"Ga": [[6.6, 3.81, 1.52], [4.27, 6.56, 6.69], [1.39, 5.35, 1.86], [0.55, 7.52, 8.04], [8.83, 5.97, 8.99], [3.85, 11.34, 7.62], [5.84, 8.91, 8.5], [2.43, 9.1, 6.03], [3.52, 6.47, 4.0], [6.36, 6.51, 4.2], [5.21, 6.6, 1.29], [7.3, 7.17, 10.93], [6.0, 1.05, 9.17], [2.55, 9.6, 9.15], [8.57, 6.66, 6.28], [7.78, 11.41, 7.55], [1.71, 5.17, 6.4], [1.82, 11.37, 0.85]], "O": [[0.08, 10.84, 1.38], [1.18, 1.99, 9.56], [5.11, 7.24, 3.05], [6.48, 8.62, 10.19], [3.39, 7.68, 5.4], [4.32, 0.96, 2.16], [11.47, 1.57, 2.1], [1.74, 0.48, 2.29], [0.79, 9.5, 5.43], [9.93, 11.43, 2.73], [7.48, 12.07, 9.25], [6.88, 2.62, 8.91], [0.98, 3.62, 7.07], [5.47, 7.32, 7.75], [11.31, 1.1, 11.24], [9.73, 5.92, 5.03], [7.38, 7.61, 5.23], [3.11, 5.46, 7.56], [2.24, 8.38, 7.79], [1.82, 12.04, 11.27], [2.59, 6.61, 2.44], [4.09, 7.53, 0.2], [4.91, 0.69, 7.66], [12.0, 5.51, 2.94], [9.88, 3.51, 2.99], [8.08, 5.17, 7.34], [7.37, 5.39, 3.15], [2.97, 1.5, 4.65], [8.65, 8.83, 2.36], [4.12, 3.65, 10.27], [2.1, 11.24, 8.35], [1.73, 3.56, 2.33], [4.76, 0.9, 10.54], [8.31, 4.19, 0.83], [7.57, 0.73, 6.38], [7.2, 5.62, 9.92], [5.02, 5.65, 5.17], [10.07, 1.94, 7.96], [10.97, 3.73, 0.44], [6.94, 6.95, 0.61], [9.54, 11.07, 7.1], [6.95, 2.61, 2.92], [9.14, 7.28, 10.49], [6.69, 9.97, 7.23], [2.37, 5.04, 4.69], [3.05, 10.13, 1.29], [0.7, 6.48, 9.52], [9.28, 7.44, 7.8], [1.41, 5.26, 0.01], [10.21, 4.77, 9.41], [5.05, 4.76, 1.39], [11.72, 9.09, 8.33], [3.65, 10.49, 6.03], [7.73, 10.83, 4.18], [2.59, 8.95, 10.78], [0.39, 6.49, 6.49], [6.14, 2.51, 0.14], [5.37, 0.06, 4.38], [4.4, 10.05, 8.89]], "Pb": [[5.77, 1.79, 5.82], [8.88, 6.5, 1.77], [5.9, 9.68, 5.07], [2.83, 6.1, 10.4], [9.58, 9.2, 9.12], [6.58, 0.49, 2.33], [1.93, 8.26, 0.84], [4.7, 9.66, 11.64], [8.32, 3.91, 4.52], [11.53, 7.15, 4.46], [6.03, 4.6, 8.36], [11.26, 5.92, 11.11], [0.89, 2.65, 0.26], [2.73, 2.73, 8.12], [10.78, 4.02, 7.36], [12.1, 10.84, 6.96], [0.04, 3.48, 3.89], [8.89, 2.03, 9.82], [3.7, 3.42, 3.45], [9.74, 0.92, 6.03]], "Te": [[11.9, 12.0, 2.84], [0.4, 0.36, 10.05], [9.26, 9.91, 3.72], [9.59, 2.79, 1.26], [4.36, 2.39, 11.64], [3.49, 0.03, 3.61]]}}, "density": {"method": "The volume that VASP's r²SCAN+rVV10 gave after the learned potential's quench.", "known_error": "It was 4% from the measured density (root mean square) in 45 oxide glasses and dense films.", "g_per_cm3": 6.65}, "thermal_conductivity": {"method": "Calculated by the harmonic theory of Allen and Feldman, in r²SCAN+rVV10 without spin, by our plane-wave PAW DFT code. That relaxed the cell's atoms again at its volume, to 0.003 eV/Å, and found its force constants by perturbation theory, at 500 eV and Γ. They were interpolated to 4×4×4 wavevectors, with the long-ranged forces of the Born charges. A mode's diffusivity sums its couplings to the others by the heat flux, and we gave that sum's delta function a Gaussian's standard deviation of 0.77 meV, which is four spacings of the lower half of the modes. The modes have Bose–Einstein statistics, and the structure is frozen at every temperature. Anharmonicity, the long free paths of sound waves, any electrons' heat and a film's interfaces are left out.", "known_error": "It usually reads low, and it failed its check on films. For about 55 bulk oxide glasses at room temperature, it gave a median 0.8 of the measured value, and 0.65 to 1.1 for eight in ten. About a quarter of those were measured as diffusivities, which we multiplied by our own heat capacities. For 19 oxide and nitride films the median was 0.8 too, but that range was 0.5 to 1.6, and it predicted the changes between one laboratory's films no better than assuming none. In–Zn and In–Ga–Zn oxides read 0.45 to 0.75, and no oxide of Hf or Zr could be checked. Other temperatures are nearly unchecked, and the cold values can be much lower still, as Si₃N₄'s was at 100 K.", "at_300_k_w_per_m_k": 0.372, "along_x_y_and_z_at_300_k_w_per_m_k": [0.413, 0.361, 0.343], "by_temperature_w_per_m_k": {"100 K": 0.236, "150 K": 0.291, "200 K": 0.328, "250 K": 0.354, "300 K": 0.372, "400 K": 0.394, "500 K": 0.406, "600 K": 0.414}}, "dielectric_response": {"method": "Perturbation theory in r²SCAN+rVV10 by our DFT code, on a shifted 2×2×2 mesh, with the ions' part from the harmonic modes at Γ. One soft mode can dominate that part in a cell.", "known_error": "These weren't themselves checked against measurements. In 356 oxide cells both constants were a median 2% above those of a method in VASP, whose static constant erred by about 25% against measured oxides. That one was 1.6 to 1.8 times too high for five of nine films with much La or Zr, and only 0.4 to 0.6 of the four highest measured constants, those of Nb₂O₅, SrTa₂O₆, LaLuO₃ and a bismuth borate.", "electronic_dielectric_constant": 4.26, "static_dielectric_constant": 18.2, "mean_born_charges_e": {"Ga": 2.85, "O": -2.2, "Pb": 2.85, "Te": 3.55}}, "run_times": ["r²SCAN+rVV10 relaxation, perturbation theory with a field and Allen–Feldman sums in our DFT code (103 atoms): 1,055 s on 16 vCPUs (AMD EPYC)."]}